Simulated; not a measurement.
{"formula": "Ti6Pd5Sn", "space_group": "Immm", "property": "Mössbauer parameters", "of": {"nucleus": "119Sn"}, "method": {"name": "r²SCAN", "program": "dft", "known_error": "In our tests its isomer shifts missed 27 measured ones by 0.12 mm/s on average, and its splittings were typically a quarter off, and too large for tin(II)."}, "notes": ["The parameters are for atoms at rest. Velocities are for the γ ray of 23.87 keV. The splitting has the sign of eQVzz, for the excited level's tabulated quadrupole moment Q of −132 mb (Stone, IAEA, INDC(NDS)-0833, 2021).", "The hyperfine field rests on the calculated magnetic order, leaves out its orbital and dipolar parts, and isn't given as a value. At Sb in Pd₂MnSb it was 15% too large (Phys. Rev. C 13, OSTI 7362589).", "The isomer shift is against CaSnO₃ or SnO₂, from the density at the nucleus by a straight line that is fitted to the measured shifts of 27 sites. How well it ranks similar crystals hasn't been tested.", "Spin–orbit coupling is left out, which can move the gradients at and beside Sn. In our tests it moved some heavy elements' by next to nothing, and Bi's in Bi₂Se₃ by over half.", "The gradients are those of the magnetic state, whose order, uneven filling of the orbitals or slight distortion can give a site a gradient or an asymmetry that the structure's symmetry forbids.", "The remaining notes are on the crystal's structure and ground state.", "r²SCAN can give a metal moments that are too large, or that the real one lacks, and can choose the wrong order."], "structure": {"cell": {"a": 4.012, "b": 7.98, "c": 12.032}, "sites": [["Ti", "4g", 0, 0.2322, 0], ["Ti", "8l", 0, 0.2598, 0.3303], ["Pd", "2b", 0, 0.5, 0.5], ["Pd", "4i", 0, 0, 0.1699], ["Pd", "4j", 0.5, 0, 0.3345], ["Sn", "2c", 0.5, 0.5, 0]], "relaxed_in": "r²SCAN", "starting_structure": "a calculated one from the Alexandria database"}, "values": {"sites": {"Sn": {"isomer_shift_mm_per_s": 1.56, "quadrupole_splitting_mm_per_s": 1.05, "Vzz_1e21_V_per_m2": -12.6, "asymmetry": 0.01, "Vzz_axis": "along b", "contact_hyperfine_field_T": null}}}, "ground_state": {"method": "r²SCAN", "program": "dft", "energy_above_hull_meV_per_atom": 36, "magnetic_order": "antiferromagnetic"}, "notes_on_the_results": {"notes": ["At Sn the calculation gives a contact hyperfine field of zero.", "By Löwdin's projections, Sn's valence shell holds 1.39 s and 3.29 p electrons, of which the p orbital along the axis of Vzz holds 1.17 electrons, and the two across it 1.06 each on average. These counts move charge from anions to cations, so they compare only between sites with like neighbours, and to about 0.03 electron. In our tests an imbalance of under 0.2 electron followed the gradient poorly. In a few test crystals an s electron was worth about +3.6 mm/s of shift, and a p electron −0.4."]}, "run_times": {"this_property": ["r²SCAN single point with electric field gradients, 2 runs (24 atoms, spin-polarised): 57 s (216 k-points) and 88 s (480 k-points) on 16 vCPUs (AMD EPYC).", "r²SCAN single point (24 atoms, 288 k-points, spin-polarised): 70 s on 16 vCPUs (AMD EPYC).", "Together these used 57 vCPU-minutes."]}}